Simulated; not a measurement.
{"formula": "MgCuAuGa", "space_group": "F-43m", "property": "Bader charges", "method": {"name": "r²SCAN, with Bader's analysis of the density", "program": "our DFT code", "known_error": "In our tests on over 100 crystals, our DFT code's and VASP's mean charges of an element differed by 0.01 e in the median, and by about 0.3 e at most, in perchlorates, where our DFT code's match a calculation with all the electrons."}, "notes": ["A Bader charge is not an oxidation state: in a salt it's usually smaller, and in an alloy it also counts how the atoms share the space.", "Our own script averages the atoms' charges, and gives any maximum of the density on a bond between two like atoms of a non-metal or metalloid to those atoms.", "Electrons between the atoms, as in an electride, count as an atom's unless the density has a maximum there.", "The values leave out spin–orbit coupling."], "values": {"mean_charges_e": {"Mg": 1.63, "Cu": -0.33, "Au": -1.48, "Ga": 0.18}, "mean_basin_volumes_Å3": {"Mg": 5.4, "Cu": 15.9, "Au": 25.1, "Ga": 15.2}}, "structure": {"cell": {"a": 6.269}, "sites": [["Mg", "4a", 0, 0, 0], ["Cu", "4c", 0.25, 0.25, 0.25], ["Au", "4d", 0.75, 0.75, 0.75], ["Ga", "4b", 0.5, 0.5, 0.5]], "relaxed_in": "r²SCAN", "starting_structure": "a calculated one from the Open Quantum Materials Database"}, "ground_state": {"method": "r²SCAN", "program": "our DFT code", "energy_above_hull_meV_per_atom": 117, "magnetic_order": "none"}, "run_times": {"this_property": ["Our DFT code, r²SCAN single point with Bader charges (4 atoms, 15×15×15 k-mesh): 15 s on 4 vCPUs (AMD EPYC)."]}}